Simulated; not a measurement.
{"formula": "MgRuPtGa", "space_group": "F-43m", "property": "plasma frequency and Fermi velocity", "method": {"name": "r²SCAN", "program": "The DFT code and BoltzTraP2 26.3.1", "known_error": "In our tests on 28 metals, its plasma frequencies missed the measured ones by 13% in the median and were mostly too high, most of all in the magnets Fe and FeSn, at 1.7 and 2.6 times the measured."}, "notes": ["BoltzTraP2 interpolated the bands from 120 irreducible k-points. The sums over the Fermi surface are at 300 K, without spin–orbit coupling. The plasma frequency is Drude's, unscreened. All electrons are taken to have one mean free path λ, which isn't calculated. Correlations that make electrons heavier are left out."], "structure": {"cell": {"a": 6.107}, "sites": [["Mg", "4a", 0, 0, 0], ["Ru", "4c", 0.25, 0.25, 0.25], ["Pt", "4d", 0.75, 0.75, 0.75], ["Ga", "4b", 0.5, 0.5, 0.5]], "relaxed_in": "r²SCAN", "starting_structure": "a calculated one from the Alexandria database"}, "values": {"plasma_frequency_eV": 6.0, "rms_fermi_velocity_1e5_m_per_s": 8.18, "resistivity_times_mean_free_path_1e-16_ohm_m2": 11.2}, "ground_state": {"method": "r²SCAN", "program": "dft", "energy_above_hull_meV_per_atom": 71, "magnetic_order": "none"}, "notes_on_the_results": {"notes": ["On their own k-mesh, these sums have 0.29 states per eV and atom at the Fermi level."]}, "run_times": {"this_property": ["r²SCAN single point with band energies, 3 runs (4 atoms, 9×9×9 k-mesh): from 14 s (bands at 56 k-points) to 24 s (bands at 320 k-points) on 4 vCPUs (Intel Xeon), summing to 56 s.", "BoltzTraP2, band interpolation and Boltzmann transport, 2 runs (4 atoms, 3 bands): 9 s (120 irreducible k-points) and 10 s (56 irreducible k-points) on 4 vCPUs (Intel Xeon).", "Together these used 5.0 vCPU-minutes."]}}